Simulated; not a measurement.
{"formula": "V2Ni9Si", "space_group": "P4/mmm", "property": "magnetocrystalline anisotropy and orbital moments", "method": {"name": "r²SCAN with spin–orbit coupling, in the projected form, by second variation, summed by tetrahedra", "program": "dft", "known_error": "On 20 ferromagnetic metals in our tests, given their measured structures and orders, it had the measured easy direction for 16 and the anisotropy constant within a factor of two for 10, but another order can reverse its sign. r²SCAN has no unique form for spins that can tilt. On 60 random magnets with small cells, in the DFT code but with smearing, older PAW data and coarser k-meshes, the spin–orbit part in its multicollinear form, which we trust less, differed from the projected form's by a median of 21%, and had the other sign for 6. In the projected form, second variation came within 10% of self-consistent runs for 56 of the 58 of those that had both."}, "notes": ["The anisotropy is for 0 K, and includes the dipolar energy. We haven't tested the orbital moments against measurements.", "The remaining notes are on the crystal's structure and ground state.", "r²SCAN can give a metal moments that are too large, or that the real one lacks, and can choose the wrong order."], "structure": {"cell": {"a": 3.504, "c": 10.51}, "sites": [["V", "2g", 0, 0, 0.33], ["Ni", "1c", 0.5, 0.5, 0], ["Ni", "2e", 0, 0.5, 0.5], ["Ni", "2h", 0.5, 0.5, 0.3319], ["Ni", "4i", 0, 0.5, 0.1642], ["Si", "1a", 0, 0, 0]], "relaxed_in": "r²SCAN", "starting_structure": "a calculated one from the Alexandria database"}, "values": {"anisotropy_constant_MJ_per_m3": 0.15, "anisotropy_energy_meV_per_magnetic_atom": 0.061, "easy_axis": "c", "direction_is_clear_of_the_k_point_error": true, "orbital_moments_μB": {"spins along c": {"V": -0.012}, "spins along a": {"V": -0.01}}}, "ground_state": {"method": "r²SCAN", "program": "dft", "energy_above_hull_meV_per_atom": 35, "magnetic_order": "antiferromagnetic"}, "notes_on_the_results": {"notes": ["In the calculated order, spins are opposed in all of the V–V pairs at 3.50 Å and in all at 3.57 Å. The real crystal's pattern can be another.", "Spin–orbit coupling is added to the collinear state by second variation. In r²SCAN the spin moments within atomic spheres are V ±0.78 μB.", "The easy axis is c. Spins at right angles to it, along a, cost 0.061 meV per magnetic atom more, so K = 0.152 MJ/m³, to within about 0.045 from the k-points and how they are summed.", "In meV per magnetic atom, the energy along a less that along c is made of +0.0237 from spin–orbit coupling in second variation with smearing, +0.0366 from removing the smearing and +0.0009 from the dipolar fields between the atoms (without a sample's shape). Half the change in each element's spin–orbit energy is V +0.0036, Ni +0.0188, Si +0.0005. That splits what two elements cause together equally between them, and would add up to the first part if second order were exact. The shares leave out what removing the smearing adds, so they are at best a rough guide to which element causes the anisotropy.", "Orbital moments are means over a site's atoms, projected on orthogonalised (Löwdin) atomic orbitals, in second variation, and positive where parallel to the atom's spin.", "The dipolar part is summed over the spin density of the run without spin–orbit coupling. It leaves out each atom's field on itself, taking an atom to be all the points that lie nearest to it.", "In its projected form, r²SCAN sees the spin density only along the direction that is being tested, so a tilt of the spins away from that direction has no exchange field.", "The finest k-mesh has 1,152 points. The directions' energies are summed on it by tetrahedra, which have no smearing but converge more slowly with the k-mesh. The density, the spin and orbital moments and the elements' shares have a Gaussian smearing of 0.1 eV. The PAW data and the cutoff, of 528 eV, are the defaults of the DFT code."]}, "run_times": {"this_property": ["r²SCAN single point (24 atoms, 144 k-points, spin-polarised): 32 s on 8 vCPUs (Intel Xeon).", "NumPy and SciPy, dipolar sum over the spin density: 11 s on 8 vCPUs (Intel Xeon).", "r²SCAN single point with force-theorem magnetic anisotropy, continued from the converged state (24 atoms, 144 k-points, 1,152-point k-mesh for the non-self-consistent bands, spin-polarised): 6.0 min on 8 vCPUs (Intel Xeon).", "Together these used 54 vCPU-minutes."]}}